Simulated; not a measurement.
{"formula": "BaNb2Xe5F22", "space_group": "Fmmm", "property": "orbital make-up of the electronic states", "method": {"name": "r²SCAN, with Löwdin's projections of the states", "program": "our DFT code", "known_error": "In our tests on 61 crystals, our DFT code and VASP agreed within 0.05 eV on a centre and 1 point on a share nine times in ten, but another choice of orbitals often changes a share by 10 to 60% of itself, and typically moves a centre by 0.1 eV, or by 0.3 for an early metal's d and 0.7 for a metal's p."}, "notes": ["Our DFT code projects the states on free atoms' orbitals, made orthogonal by Löwdin's method, and our own script averages over energy, so counts and shares are approximate.", "A shell's centre is the mean energy of the middle 80% of its filled states, over all its element's atoms, and its marks are the means around their 10% and 90% points. Its count includes its share of the bonds, so a formally empty shell has one too.", "What a shell has below the lowest energy that is counted, as in the 2s bands of N, O and F, is left out, so its count can be short.", "Energies are from the valence-band top, and states are counted down to −12 eV, or −17 for Ba 5p. A shell may have gaps between its marks, so its centre is a mean and needn't be a level. Weight in a distant band can pull a mark far out, and the centre too.", "The shares of the highest filled and the lowest empty state are means over any states that are degenerate with them. Those within 0.3 eV can differ, since a flatter band nearby can outweigh that state.", "The rest of the states lies in shells that aren't named, such as most elements' outer s, or in no orbital, as between the atoms. Most metals' empty p shells aren't projected on, so their neighbours' counts and shares take in part of that weight.", "The empty d shell of Ba is projected on for the shares, and not for the counts.", "The d shell of Ba is wide enough to take in part of the neighbours' states, so its weight in the filled states can be too high.", "These states are calculated without spin–orbit coupling, which would split Ba 5p and Xe 5p.", "The remaining notes are on the crystal's structure and ground state.", "The gap of a halide in r²SCAN is typically 25 to 35% too narrow, by our tests."], "structure": {"cell": {"a": 12.28, "b": 13.81, "c": 13.705}, "sites": [["Ba", "4a", 0, 0, 0], ["Nb", "8d", 0.25, 0, 0.25], ["Xe", "4b", 0, 0, 0.5], ["Xe", "8c", 0, 0.25, 0.25], ["Xe", "8e", 0.25, 0.25, 0], ["F", "8h", 0, 0.3547, 0], ["F", "16m", 0, 0.1786, 0.1216], ["F", "16n", 0.1234, 0, 0.1683], ["F", "16o", 0.185, 0.1161, 0], ["F", "32p", 0.1845, 0.0973, 0.3283]], "relaxed_in": "r²SCAN", "starting_structure": "a calculated one from the Materials Project"}, "values": {"filled_shells": {"Ba 5p": {"electrons_per_atom": 6.0, "centre_eV": -9.42, "lower_mark_eV": -9.5, "upper_mark_eV": -8.3}, "Nb 4d": {"electrons_per_atom": 2.2, "centre_eV": -4.26, "lower_mark_eV": -4.9, "upper_mark_eV": -3.5}, "Xe 5p": {"electrons_per_atom": 4.6, "centre_eV": -2.28, "lower_mark_eV": -5.4, "upper_mark_eV": -0.4}, "F 2p": {"electrons_per_atom": 5.5, "centre_eV": -2.6, "lower_mark_eV": -4.7, "upper_mark_eV": -1.3}}, "shares_within_0.3_eV_of_the_valence_band_top_percent": {"F 2p": 52, "Xe 5p": 48, "the rest": 1}, "shares_within_0.3_eV_of_the_conduction_band_bottom_percent": {"Xe 5p": 58, "F 2p": 31, "Ba 5d": 2, "the rest": 9}, "shares_of_the_highest_filled_state_percent": {"F 2p": 51, "Xe 5p": 48, "the rest": 1}, "shares_of_the_lowest_empty_state_percent": {"Xe 5p": 56, "F 2p": 28, "Ba 5d": 2, "Nb 4d": 1, "the rest": 14}}, "ground_state": {"method": "r²SCAN", "program": "our DFT code", "energy_above_hull_meV_per_atom": 0, "magnetic_order": "none"}, "notes_on_the_results": {"notes": ["The highest energy at which Ba 5p holds most of the states is −9.36 eV, and the next band begins 3.30 eV above that."]}, "run_times": {"this_property": ["Our DFT code, r²SCAN single point with density of states, 2 runs (30 atoms, 4×4×4 k-mesh, 8×8×8 k-mesh for the density of states): 51 to 69 s each on 16 vCPUs (AMD EPYC).", "Of these, the runs added for the analysis of the shells (methods run: r²SCAN) used 14 vCPU-minutes.", "Of these, the runs added for the analysis of the band edges (methods run: r²SCAN) used 18 vCPU-minutes.", "A calculation may also rest on runs that weren't added for it."]}}